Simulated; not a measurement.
{"formula": "FeCrV4O12", "space_group": "C2", "property": "electric field gradients and quadrupole couplings", "method": {"name": "r²SCAN+U (U = 2.5 eV on Fe, 1 eV on Cr and 1 eV on V)", "program": "dft", "known_error": "In our tests on 74 crystals, none a known magnet or with a U, 83 quadrupole couplings lay typically 10% from the measured ones, but small ones can be far off, and in four salts with nearly degenerate d orbitals Fe's Mössbauer splittings were mostly 1.6 to 3 times too large."}, "notes": ["The gradients are for atoms at rest. Vzz is the tensor's principal value of largest size. A coupling is the size of eQVzz/h, for the isotope's tabulated quadrupole moment Q (Stone, IAEA, INDC(NDS)-0833, 2021). A site's number counts its element's sites in the structure's order.", "The gradients are those of the magnetic state, whose order, uneven filling of the orbitals or slight distortion can give a site a gradient or an asymmetry that the structure's symmetry forbids. Where it makes a site's atoms differ, the largest is given. An NQR line leaves out the hyperfine field of that order, which would split it.", "The remaining notes are on the crystal's structure and ground state.", "In our tests on oxides, the gap in r²SCAN with a U missed measured ones by 0.5 eV on average, and was about as often too wide as too narrow.", "r²SCAN+U can choose the wrong magnetic order, or give one to a crystal that really has none."], "caution": "Some of these results are doubtful; see the notes after them.", "structure": {"cell": {"a": 10.23, "b": 8.988, "c": 5.461, "beta": 110.12}, "sites": [["Fe", "2a", 0, 0.0018, 0], ["Cr", "2b", 0, 0.8339, 0.5], ["V", "4c", 0.2111, 0.3166, 0.0348], ["V", "4c", 0.2175, 0.5263, 0.561], ["O", "4c", 0.0998, 0.9878, 0.3859], ["O", "4c", 0.11, 0.8381, 0.8782], ["O", "4c", 0.1316, 0.6852, 0.4602], ["O", "4c", 0.1418, 0.3863, 0.7278], ["O", "4c", 0.1571, 0.4182, 0.2394], ["O", "4c", 0.1686, 0.1288, 0.0572]], "relaxed_in": "r²SCAN+U (U = 2.5 eV on Fe, 1 eV on Cr and 1 eV on V)", "starting_structure": "a calculated one from the Alexandria database"}, "values": {"sites": {"Fe": {"Vzz_1e21_V_per_m2": -5.97, "asymmetry": 0.75}, "Cr": {"Vzz_1e21_V_per_m2": 2.38, "asymmetry": 0.01, "isotope": "53Cr", "quadrupole_coupling_size_MHz": 8.64, "highest_NQR_line_MHz": 4.32}, "V1": {"Vzz_1e21_V_per_m2": 3.6, "asymmetry": 0.21, "Vzz_axis": "at 81° to its shortest bond (to O)", "isotope": "51V", "quadrupole_coupling_size_MHz": 4.52, "highest_NQR_line_MHz": 0.965}, "V2": {"Vzz_1e21_V_per_m2": 3.76, "asymmetry": 0.9, "Vzz_axis": "at 66° to its shortest bond (to O)", "isotope": "51V", "quadrupole_coupling_size_MHz": 4.73, "highest_NQR_line_MHz": 0.925}, "O1": {"Vzz_1e21_V_per_m2": -3.85, "asymmetry": 0.52, "isotope": "17O", "quadrupole_coupling_size_MHz": 2.38, "highest_NQR_line_MHz": 0.682}, "O2": {"Vzz_1e21_V_per_m2": -3.26, "asymmetry": 0.54, "isotope": "17O", "quadrupole_coupling_size_MHz": 2.02, "highest_NQR_line_MHz": 0.576}, "O3": {"Vzz_1e21_V_per_m2": -3.41, "asymmetry": 0.53, "isotope": "17O", "quadrupole_coupling_size_MHz": 2.11, "highest_NQR_line_MHz": 0.604}, "O4": {"Vzz_1e21_V_per_m2": 3.32, "asymmetry": 0.63, "isotope": "17O", "quadrupole_coupling_size_MHz": 2.06, "highest_NQR_line_MHz": 0.579}, "O5": {"Vzz_1e21_V_per_m2": 3.55, "asymmetry": 0.38, "isotope": "17O", "quadrupole_coupling_size_MHz": 2.2, "highest_NQR_line_MHz": 0.641}, "O6": {"Vzz_1e21_V_per_m2": -4.43, "asymmetry": 0.49, "isotope": "17O", "quadrupole_coupling_size_MHz": 2.74, "highest_NQR_line_MHz": 0.79}}}, "ground_state": {"method": "r²SCAN+U", "program": "dft", "energy_above_hull_meV_per_atom": 48, "magnetic_order": "ferrimagnetic"}, "notes_on_the_results": {"notes": ["By Löwdin's projections, V1's d orbitals hold 3.22 electrons, and dxy + dx²−y² − (dxz + dyz)/2 − dz² is +0.11, with z along the axis of Vzz; V2's d orbitals hold 3.21 electrons, and dxy + dx²−y² − (dxz + dyz)/2 − dz² is +0.03, with z along the axis of Vzz. These counts move charge from anions to cations, so they compare only between sites with like neighbours, and to about 0.03 electron. A positive imbalance makes Vzz more positive, but uneven p orbitals, which aren't counted, often outweigh it.", "Where the asymmetry is near 1, Vzz's sign and axis say little.", "The remaining notes are on the crystal's structure and ground state.", "The electrons with a U may settle in several states, and this is the lowest that a search found in this cell."]}, "run_times": {"this_property": ["r²SCAN+U single point with electric field gradients (18 atoms, 168 k-points, spin-polarised): 51 s on 16 vCPUs (AMD EPYC).", "r²SCAN+U single point (18 atoms, 168 k-points, spin-polarised): 55 s on 16 vCPUs (AMD EPYC).", "Together these used 28 vCPU-minutes."]}}